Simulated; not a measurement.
{"title": "Infrared bands before and after a step. SiH₃CH₃(g) → SiH₂CH₃* + H*, at the two atoms of one dimer (bare Si and bare Si) on Si₀.₂₅Ge₀.₇₅(001)-2×1", "sort": "dissociative adsorption", "process": "epitaxy on Si₀.₂₅Ge₀.₇₅ from the vapour, or its doping, pretreatment or contamination", "equation": "SiH₃CH₃(g) → SiH₂CH₃* + H*", "surface": "Si₀.₂₅Ge₀.₇₅(001)-2×1: rows of dimers, eight to a cell. It is clean. The site is the two atoms of one dimer (Si and Si), which are bare. In the equation, * marks a group on the surface.", "molecules": ["methylsilane"], "series": [{"series": "dissociative adsorption, as the crystal changes (reaction: SiH₃CH₃(g) → SiH₂CH₃* + H*; face: (001)-2×1; cover of the other sites: none; site: the two atoms of one dimer)", "what_changes": "the crystal", "here": "Si₀.₂₅Ge₀.₇₅, at the two atoms of one dimer (bare Si and bare Si)"}, {"series": "dissociative adsorption, as the reaction changes (crystal: Si₀.₂₅Ge₀.₇₅; face: (001)-2×1; cover of the other sites: none; at the two atoms of one dimer (bare Si and bare Si))", "what_changes": "the reaction", "here": "SiH₃CH₃(g) → SiH₂CH₃* + H*"}, {"series": "dissociative adsorption, as the strain changes (reaction: SiH₃CH₃(g) → SiH₂CH₃* + H*; crystal: Si₀.₂₅Ge₀.₇₅; face: (001)-2×1; cover of the other sites: none; at the two atoms of one dimer (bare Si and bare Si))", "what_changes": "the strain", "here": "none"}], "method": {"structures": "The slab has 7 atomic layers, and was built at the weighted mean of the r²SCAN+rVV10 lattice constants of Si and Ge. Its atoms are in one fixed random arrangement, apart from the site's, and other arrangements would give other values. Its lowest two layers are held, as is the underside's ending of H. The top's reconstruction and cover were chosen, and weren't tested against others. A learned potential (or in a few steps a rule) proposed the step's product, and r²SCAN+rVV10 in our DFT code relaxed it and the surface before the step. Lower forms may exist. The periodic cell is 15.84 by 15.84 Å at 90°, with about 10 Å of vacuum along z. For this record each method relaxed all but the 64 held atoms again, in that same cell, by our quasi-Newton optimiser on VASP's forces, to 0.015 eV/Å unless a doubt says otherwise.", "dft": "Plane-wave PAW DFT in VASP 6.6.1, with a cutoff of 520 eV, the single k-point (0.25, 0.25), Gaussian smearing of 0.02 eV, a dipole correction, and no spin unless a note says so. The slab's Ge has no semicore shells, but for some or all of the atoms that move. A value is r²SCAN+rVV10's unless it names another method.", "vibrations": "Each method's force constants are from central differences of its forces, at ±0.03 Å, or ±0.015 Å for an H on C, N, O, F or another H. Only the atoms whose positions are listed move: the added and the reacting groups, some other groups whose bond to H the step stretches, shortens or turns, and some of the atoms that hold them. The others are held in place, and atoms that a translation of the slab relates share their constants.", "bands": "A band gathers nearby modes with one assignment, and gives their summed intensity and their mean wavenumber, weighted by the intensities of r²SCAN+rVV10's modes. Another method's modes, and those with every moving H replaced by D, are matched by overlap, and left out where that is poor. Modes under 300 cm⁻¹ aren't given, nor the slab's own, nor most that are dark because like groups move out of phase. A band's coupling is the kinetic energy that the held neighbours would have as free masses, as a share of its own. It's stated from 4%, where the band is less sure, and the band is left out from 8%, or from 30% for a ligand's own motion. Some that are given still lie among the slab's own phonons, and would mix with them.", "assignments": "Our code makes the assignments, by each bond's share of the potential energy and the bends' kinetic energies. Shares are rough for bends, and for bonds in a ring or a bridge, so a name with a share under half is unsure too. “On” lists a group's bonded neighbours, and a dash says nothing of a bond's order. Symmetric and antisymmetric compare a bridge's bonds to like atoms, and otherwise the like bonds of the atom that is named first. A force constant is the Cartesian one between the bond's two atoms, along the bond, and not a valence one.", "intensities": "An intensity is the usual double-harmonic one, per mole of cells, for only the named directions of the field. The normal one is from the slope of the whole cell's dipole, so it includes the slab's screening, and is that for a field in the vacuum. That slope is found from the forces in fields of ±0.1 V/Å. The in-plane one sums both directions, from PBEsol's Born charges by perturbation theory, with no dipole correction. These are rough on so few k-points, and what their sum misses zero by is taken off the slab's own heavy atoms. ", "anharmonicity": "“With anharmonicity” is an estimate for stretches of H, which takes each bond as a Morse oscillator whose exponent is from DFT's forces at ±0.06 Å, with one exponent for all of a carbon's H. It's rough for hydrogen-bonded groups."}, "known_errors": ["Against 31 measured bands of groups on semiconductors, r²SCAN+rVV10's wavenumbers (with anharmonicity for stretches of H, and otherwise harmonic) are a median 0.6% off, or 12 cm⁻¹, with 12 too high. 30 are within 6%, and the worst is 7% off. Of 23 differences of 20 cm⁻¹ or more between like bands, 23 have the right sign, and their median error is 30%. That passed our marks, which were a median of 2.5%, nine in ten within 6%, four signs in five, and differences to 50%.", "Intensities weren't checked on surfaces. In 21 measured bands of 8 small gases, r²SCAN+rVV10's are a median 18% off, and lie between 0.7 and 1.6 times the measured ones, which are themselves unsure by 10 to 20%.", "On 10 structures, letting one more shell of atoms move moved the bands above 1200 cm⁻¹ by a median of under 0.1% (at most 0.9%), and moved or split the lower ones by a median 0.7% (at most 7.4%). The former's intensities of over 10 km/mol changed by a median of under 1% (at most 87%).", "On 10 structures, a cutoff of 800 eV with finer grids (or on a metal a finer k-mesh and semicore shells) moved the bands above 1200 cm⁻¹ by a median 0.4% (at most 0.9%), and moved or split the lower ones by a median 0.2% (at most 2.1%). The former's intensities of over 10 km/mol changed by a median 3% (at most 25%).", "Wavenumbers are unscaled, and are for this one structure at rest, with its periodic images moving in phase. Overtones, Fermi resonances, line widths, temperature, other conformers and sites, and coupling to groups that are held are all left out."], "after_the_step": {"moving_atoms": "Si₃CH₆", "modes_given": "19 of 30", "bands": [{"assignment": "antisymmetric C–H stretch of CH₃ on Si", "at": "C146", "modes": 2, "harmonic_per_cm": {"r²SCAN+rVV10": 3099, "rev-vdW-DF2": 3012, "PBEsol": 3040}, "range_per_cm": [3096, 3105], "with_anharmonicity_per_cm": 2971, "harmonic_with_D_per_cm": 2293, "normal_intensity_km_per_mol": {"r²SCAN+rVV10": 3.4, "rev-vdW-DF2": 3.6, "PBEsol": 1.4}, "in_plane_intensity_km_per_mol": {"PBEsol": 3.4}, "bond_Å": {"r²SCAN+rVV10": 1.094, "rev-vdW-DF2": 1.102, "PBEsol": 1.103}, "force_constant_eV_per_Å2": 30.2}, {"assignment": "symmetric C–H stretch of CH₃ on Si", "at": "C146", "modes": 1, "harmonic_per_cm": {"r²SCAN+rVV10": 3013, "rev-vdW-DF2": 2932, "PBEsol": 2951}, "with_anharmonicity_per_cm": 2885, "harmonic_with_D_per_cm": 2163, "normal_intensity_km_per_mol": {"r²SCAN+rVV10": 0.0, "rev-vdW-DF2": 0.0, "PBEsol": 0.0}, "in_plane_intensity_km_per_mol": {"PBEsol": 3.8}, "bond_Å": {"r²SCAN+rVV10": 1.094, "rev-vdW-DF2": 1.102, "PBEsol": 1.103}, "force_constant_eV_per_Å2": 30.2}, {"assignment": "Si–H stretch of SiH₂ on C and Si", "at": "Si145", "modes": 2, "harmonic_per_cm": {"r²SCAN+rVV10": 2176, "rev-vdW-DF2": 2104, "PBEsol": 2118}, "range_per_cm": [2167, 2193], "by_field_per_cm": {"normal": 2193, "in_plane": 2174}, "with_anharmonicity_per_cm": 2097, "harmonic_with_D_per_cm": 1564, "normal_intensity_km_per_mol": {"r²SCAN+rVV10": 24, "rev-vdW-DF2": 25, "PBEsol": 18}, "in_plane_intensity_km_per_mol": {"PBEsol": 210}, "bond_Å": {"r²SCAN+rVV10": 1.489, "rev-vdW-DF2": 1.501, "PBEsol": 1.503}, "force_constant_eV_per_Å2": 16.1}, {"assignment": "Si–H stretch of SiH on two Ge and Si", "at": "Si11", "modes": 1, "harmonic_per_cm": {"r²SCAN+rVV10": 2149, "rev-vdW-DF2": 2063, "PBEsol": 2082}, "with_anharmonicity_per_cm": 2069, "harmonic_with_D_per_cm": 1546, "normal_intensity_km_per_mol": {"r²SCAN+rVV10": 13, "rev-vdW-DF2": 14, "PBEsol": 11}, "in_plane_intensity_km_per_mol": {"PBEsol": 8.2}, "bond_Å": {"r²SCAN+rVV10": 1.494, "rev-vdW-DF2": 1.508, "PBEsol": 1.509}, "force_constant_eV_per_Å2": 16.1}, {"assignment": "antisymmetric deformation of CH₃ on Si", "at": "C146", "modes": 2, "harmonic_per_cm": {"r²SCAN+rVV10": 1439, "rev-vdW-DF2": 1399, "PBEsol": 1375}, "range_per_cm": [1438, 1443], "harmonic_with_D_per_cm": 1038, "normal_intensity_km_per_mol": {"r²SCAN+rVV10": 4.3, "rev-vdW-DF2": 4.1, "PBEsol": 4.4}, "in_plane_intensity_km_per_mol": {"PBEsol": 31}}, {"assignment": "umbrella of CH₃ on Si", "at": "C146", "modes": 1, "harmonic_per_cm": {"r²SCAN+rVV10": 1262, "rev-vdW-DF2": 1231, "PBEsol": 1204}, "harmonic_with_D_per_cm": 990, "normal_intensity_km_per_mol": {"r²SCAN+rVV10": 0.3, "rev-vdW-DF2": 0.1, "PBEsol": 0.5}, "in_plane_intensity_km_per_mol": {"PBEsol": 1.7}}, {"assignment": "scissor of SiH₂ on C and Si", "at": "Si145", "modes": 1, "harmonic_per_cm": {"r²SCAN+rVV10": 933, "rev-vdW-DF2": 900, "PBEsol": 884}, "harmonic_with_D_per_cm": 689, "normal_intensity_km_per_mol": {"r²SCAN+rVV10": 2.9, "rev-vdW-DF2": 2.9, "PBEsol": 1.4}, "in_plane_intensity_km_per_mol": {"PBEsol": 85}}, {"assignment": "rock of CH₃ on Si", "at": "C146", "share_percent": 63, "mixed_with": "wag of SiH₂ on C and Si (19%)", "modes": 2, "harmonic_per_cm": {"r²SCAN+rVV10": 868, "rev-vdW-DF2": 837, "PBEsol": 822}, "range_per_cm": [864, 885], "by_field_per_cm": {"normal": 864, "in_plane": 870}, "harmonic_with_D_per_cm": 677, "normal_intensity_km_per_mol": {"r²SCAN+rVV10": 96, "rev-vdW-DF2": 87, "PBEsol": 97}, "in_plane_intensity_km_per_mol": {"PBEsol": 210}}, {"assignment": "Si–C stretch of CH₃ on Si", "at": "C146", "share_percent": 68, "mixed_with": "wag of SiH₂ on C and Si (21%)", "modes": 1, "harmonic_per_cm": {"r²SCAN+rVV10": 708, "rev-vdW-DF2": 685, "PBEsol": 693}, "harmonic_with_D_per_cm": 630, "normal_intensity_km_per_mol": {"r²SCAN+rVV10": 14, "rev-vdW-DF2": 12, "PBEsol": 9.0}, "in_plane_intensity_km_per_mol": {"PBEsol": 15}, "bond_Å": {"r²SCAN+rVV10": 1.871, "rev-vdW-DF2": 1.884, "PBEsol": 1.876}, "force_constant_eV_per_Å2": 14.3}, {"assignment": "wag of SiH₂ on C and Si", "at": "Si145", "share_percent": 39, "mixed_with": "rock of CH₃ on Si (31%); Si–C stretch of CH₃ on Si (29%)", "modes": 1, "harmonic_per_cm": {"r²SCAN+rVV10": 677, "rev-vdW-DF2": 649, "PBEsol": 636}, "harmonic_with_D_per_cm": 502, "normal_intensity_km_per_mol": {"r²SCAN+rVV10": 5.3, "rev-vdW-DF2": 6.5, "PBEsol": 9.4}, "in_plane_intensity_km_per_mol": {"PBEsol": 25}}, {"assignment": "bend of SiH on two Ge and Si", "at": "Si11", "modes": 2, "harmonic_per_cm": {"r²SCAN+rVV10": 613, "rev-vdW-DF2": 579, "PBEsol": 573}, "harmonic_with_D_per_cm": 457, "normal_intensity_km_per_mol": {"r²SCAN+rVV10": 0.4, "rev-vdW-DF2": 0.2, "PBEsol": 0.1}, "in_plane_intensity_km_per_mol": {"PBEsol": 560}}, {"assignment": "twist of SiH₂ on C and Si", "at": "Si145", "share_percent": 47, "mixed_with": "bend of SiH on two Ge and Si (30%); rock of CH₃ on Si (16%)", "modes": 1, "harmonic_per_cm": {"r²SCAN+rVV10": 611, "rev-vdW-DF2": 588, "PBEsol": 577}, "normal_intensity_km_per_mol": {"r²SCAN+rVV10": 0.0, "rev-vdW-DF2": 0.1, "PBEsol": 0.0}, "in_plane_intensity_km_per_mol": {"PBEsol": 200}}, {"assignment": "Si–Si stretch of SiH₂ on C and Si", "at": "Si145", "share_percent": 61, "mixed_with": "motion of the slab's own bonds (34%)", "modes": 1, "harmonic_per_cm": {"r²SCAN+rVV10": 464, "rev-vdW-DF2": 448, "PBEsol": 448}, "normal_intensity_km_per_mol": {"r²SCAN+rVV10": 0.5, "rev-vdW-DF2": 0.6, "PBEsol": 0.6}, "in_plane_intensity_km_per_mol": {"PBEsol": 0.6}, "bond_Å": {"r²SCAN+rVV10": 2.338, "rev-vdW-DF2": 2.348, "PBEsol": 2.344}, "force_constant_eV_per_Å2": 9.0}, {"assignment": "rock of SiH₂ on C and Si", "at": "Si145", "share_percent": 54, "mixed_with": "motion of the slab's own bonds (24%)", "modes": 1, "harmonic_per_cm": {"r²SCAN+rVV10": 451, "rev-vdW-DF2": 432, "PBEsol": 427}, "normal_intensity_km_per_mol": {"r²SCAN+rVV10": 0.6, "rev-vdW-DF2": 0.5, "PBEsol": 0.2}, "in_plane_intensity_km_per_mol": {"PBEsol": 5.4}}], "agreement": "rev-vdW-DF2's wavenumbers lie a mean 3.5% below r²SCAN+rVV10's, and it agrees on the order of 15 of 15 pairs of bands 20 to 200 cm⁻¹ apart. PBEsol's wavenumbers lie a mean 4.2% below r²SCAN+rVV10's, and it agrees on the order of 15 of 15 pairs of bands 20 to 200 cm⁻¹ apart.", "positions_Å": "Si11 8.69 7.97 14.01; Si12 11.09 7.95 14.04; Si145 12.18 8.11 16.10; C146 12.10 9.85 16.77; H147 12.63 10.54 16.11; H148 11.07 10.20 16.87; H149 12.57 9.91 17.76; H150 8.21 8.02 15.43; H151 13.59 7.70 15.87; H152 11.57 7.13 17.05"}, "difference_spectrum": {"about": "r²SCAN+rVV10's harmonic spectrum of the moving groups alone, after the step less before, for a field along the normal, with Gaussian lines 20 cm⁻¹ wide at half height. These are its largest peaks above 1000 cm⁻¹ that come from the bands given, each as the km/mol of one line of the same height. A band that only shifts makes a loss beside a gain, though one of the two can be too low or too weak to be listed. Gases aren't included. Nor are any groups that were held, whose intensities can change by as much or more, as an adsorbate screens or turns them.", "peaks": [{"per_cm": 3098, "gain": 3.1, "mostly": "antisymmetric C–H stretch of CH₃ on Si"}, {"per_cm": 2193, "gain": 24, "mostly": "Si–H stretch of SiH₂ on C and Si"}, {"per_cm": 2149, "gain": 13, "mostly": "Si–H stretch of SiH on two Ge and Si"}, {"per_cm": 1443, "gain": 4.3, "mostly": "antisymmetric deformation of CH₃ on Si"}]}, "notes": ["No bands were calculated before the step, where the reacting site has only bare atoms."], "run_times": ["r²SCAN+rVV10 relaxation in VASP, after a rough warm-up in PBEsol (152 atoms): 1,346 s on 32 vCPUs (Intel Xeon).", "r²SCAN+rVV10 force constants and dipole derivatives by finite differences in VASP, after a rough warm-up in PBEsol, 3 runs (152 atoms): 8,288 to 10,379 s each on 32 vCPUs (AMD EPYC).", "r²SCAN+rVV10 forces in two fields along the normal in VASP, after a rough warm-up in PBEsol (152 atoms): 1,206 s on 32 vCPUs (AMD EPYC).", "rev-vdW-DF2 relaxation in VASP, after a rough warm-up in PBEsol (152 atoms): 2,321 s on 16 vCPUs (AMD EPYC).", "rev-vdW-DF2 force constants and dipole derivatives by finite differences in VASP, after a rough warm-up in PBEsol, 2 runs (152 atoms): 7,020 to 11,380 s each on 16 vCPUs (Intel Xeon).", "rev-vdW-DF2 forces in two fields along the normal in VASP, after a rough warm-up in PBEsol (152 atoms): 1,458 s on 16 vCPUs (Intel Xeon).", "PBEsol relaxation in VASP, after a rough warm-up in PBEsol (152 atoms): 1,430 s on 16 vCPUs (AMD EPYC).", "PBEsol force constants and dipole derivatives by finite differences in VASP, after a rough warm-up in PBEsol, 2 runs (152 atoms): 4,377 to 5,863 s each on 16 vCPUs (AMD EPYC).", "PBEsol Born charges by perturbation theory in VASP, after a rough warm-up in PBEsol (152 atoms): 3,020 s on 16 vCPUs (AMD EPYC).", "PBEsol forces in two fields along the normal in VASP, after a rough warm-up in PBEsol (152 atoms): 574 s on 16 vCPUs (AMD EPYC)."]}